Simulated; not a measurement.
{"formula": "Cs2SrZn2Se4", "space_group": "C2/m", "property": "band gap", "method": {"name": "HSE06, without phonons or spin–orbit coupling, but for the values that name the coupling", "program": "dft", "known_error": "In our tests on 150 semiconductors to which it gave 1 to 4 eV, HSE06 missed the measured gap by 0.3 eV on average, and was up to about 1 eV too narrow in ionic ones."}, "notes": ["In our tests on 16 gaps under 4 eV, HSE06 with the coupling was 0.2 eV narrower than measured on average, and it can be 1 eV narrower in an ionic crystal."], "structure": {"cell": {"a": 16.332, "b": 4.241, "c": 8.42, "beta": 109.48}, "sites": [["Cs", "4i", 0.1308, 0, 0.5424], ["Sr", "2a", 0, 0, 0], ["Zn", "4i", 0.3285, 0, 0.0313], ["Se", "4i", 0.2056, 0, 0.1517], ["Se", "4i", 0.4713, 0, 0.236]], "relaxed_in": "r²SCAN+rVV10", "starting_structure": "a calculated one from the Alexandria database"}, "values": {"band_gap_eV": 2.86, "gap_type": "direct", "valence_top_at": "Γ", "conduction_bottom_at": "Γ", "least_direct_gap_eV": 2.86, "band_gap_with_spin_orbit_eV": 2.79}, "ground_state": {"method": "r²SCAN+rVV10", "program": "dft", "energy_above_hull_meV_per_atom": 15, "band_gap_eV": 2.33, "magnetic_order": "none"}, "notes_on_the_results": {"notes": ["The gap with spin–orbit coupling is HSE06's, less the 0.07 eV that the coupling takes from the gap in r²SCAN on this structure."]}, "run_times": {"this_property": ["HSE06 single point with band energies (9 atoms, 36 k-points, bands at 3 k-points): 32 s on 16 vCPUs (Intel Xeon).", "r²SCAN single point, 2 runs (9 atoms): 10 s (36 k-points) and 22 s (160 k-points) on 4 vCPUs (Intel Xeon).", "r²SCAN single point with band energies (9 atoms, 36 k-points, bands at 86 k-points): 6 s on 16 vCPUs (AMD EPYC).", "r²SCAN single point with band energies (9 atoms, 36 k-points, bands at 16 k-points): 13 s on 4 vCPUs (Intel Xeon).", "r²SCAN+SOC single point with band energies (9 atoms, 36 k-points, with a search for the band edges over many further k-points): 16 s on 16 vCPUs (Intel Xeon).", "Together these used 17 vCPU-minutes.", "Of these, the runs added for a study of the band edges with spin–orbit coupling (methods run: r²SCAN, r²SCAN+SOC) used 8.9 vCPU-minutes.", "A calculation may also rest on runs that weren't added for it."]}}